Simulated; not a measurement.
{"formula": "Ag2TcI6", "space_group": "R-3", "property": "magnetocrystalline anisotropy and orbital moments", "method": {"name": "r²SCAN with spin–orbit coupling, in the projected form, by second variation", "program": "dft", "known_error": "On insulators with first-row d³ or high-spin d⁵ ions in our tests, it missed the measured anisotropy by up to 0.35 meV per magnetic atom. On eight of those in the DFT code, second variation missed by up to 0.13 meV, which was half of that crystal's measured value, and gave the wrong sign for one with a tiny anisotropy. r²SCAN has no unique form for spins that can tilt. On 60 random magnets with small cells, in the DFT code but with older PAW data and coarser k-meshes, the spin–orbit part in its multicollinear form, which we trust less, differed from the projected form's by a median of 21%, and had the other sign for 6. In the projected form, second variation came within 10% of self-consistent runs for 56 of the 58 of those that had both."}, "notes": ["These values belong to the calculated collinear order, which may well not be the real one, and another order would have others.", "With 4d and 5d ions we have set three insulators against measurements, whose sizes are uncertain by a factor of two or three. For SrRu₂O₆ and NaOsO₃ r²SCAN gave the measured easy axis, but a smaller size, by up to about five times, or fifteen with canting left out. For (NH₄)₂ReF₆, with rubidium standing in for its ammonium, it gave about twice the size that a powder's susceptibility suggests, and the other sign.", "The anisotropy is for 0 K, and includes the dipolar energy. We haven't tested the orbital moments against measurements.", "The remaining notes are on the crystal's structure and ground state.", "Without a U, the gap in r²SCAN+rVV10 of a compound with moments on an open d shell can be several times too narrow.", "r²SCAN+rVV10 can choose the wrong magnetic order, or give one to a crystal that really has none."], "caution": "The crystal's structure or ground state is in some doubt; see the notes after the results.", "structure": {"cell": {"a": 7.279, "c": 19.433}, "sites": [["Ag", "6c", 0, 0, 0.3192], ["Tc", "3a", 0, 0, 0], ["I", "18f", 0.0172, 0.3136, 0.0829]], "relaxed_in": "r²SCAN+rVV10", "starting_structure": "a calculated one, made by putting other elements into a structure from the Materials Project or the Crystallography Open Database and relaxing it with the learned potential PET-OMat"}, "values": {"anisotropy_constant_MJ_per_m3": 0.13, "anisotropy_energy_meV_per_magnetic_atom": 0.24, "easy_axis": "[−0.79 1 0.42]", "hard_axis": "[−0.82 1 −0.82]", "direction_is_clear_of_the_known_error": false, "orbital_moments_μB": {"spins along [−0.79 1 0.42]": {"Tc": 0.122, "I": 0.012}, "spins along [1 0.93 0]": {"Tc": 0.123, "I": -0.003}}}, "ground_state": {"method": "r²SCAN+rVV10", "program": "dft", "energy_above_hull_meV_per_atom": 0, "magnetic_order": "antiferromagnetic"}, "notes_on_the_results": {"notes": ["In the calculated order, spins are opposed in 2/3 of the Tc–Tc pairs at 7.28 Å and in 2/3 at 7.72 Å. The real crystal's pattern can be another.", "Spin–orbit coupling is added to the collinear state by second variation. In r²SCAN the spin moments within atomic spheres are Tc ±2.24 μB. Without spin–orbit coupling, and on a rough k-mesh, the gap is about 0.7 eV.", "The easiest direction comes out as [−0.79 1 0.42]. Spins along [1 0.93 0] cost 0.245 meV per magnetic atom more, and along [−0.82 1 −0.82], the hardest, 0.434. The barrier between the first two is K = 0.132 MJ/m³, to within about 0.005 from the k-points and their smearing. In our tests on insulators semilocal functionals have missed by as much as this K, so which direction is easiest is in some doubt. The order has less symmetry than the crystal, and this is for the domain whose spins are reversed by the shortest step along [110] and kept by that along b.", "In meV per magnetic atom, the energy along [1 0.93 0] less that along [−0.79 1 0.42] is made of +0.243 from spin–orbit coupling in second variation and +0.002 from the dipolar fields between the atoms (without a sample's shape). Half the change in each element's spin–orbit energy is Ag −0.024, Tc +0.103, I +0.089. That splits what two elements cause together equally between them, and would add up to the first part if second order were exact.", "Orbital moments are means over a site's atoms, projected on orthogonalised (Löwdin) atomic orbitals, in second variation, and positive where parallel to the atom's spin.", "The dipolar part is summed over the spin density of the run without spin–orbit coupling. It leaves out each atom's field on itself, taking an atom to be all the points that lie nearest to it.", "In its projected form, r²SCAN sees the spin density only along the direction that is being tested, so a tilt of the spins away from that direction has no exchange field.", "By the DFT code's own check, second variation's spin–orbit part may be off even in sign, through terms of higher order in the coupling or too coarse a k-mesh.", "The finest k-mesh has 192 points, with a smearing of 0.05 eV. The directions are compared by their free energies at that smearing. The PAW data and the cutoff, of 528 eV, are the defaults of the DFT code.", "The remaining notes are on the crystal's structure and ground state.", "The crystal's relaxation moved far from the starting structure.", "A non-collinear magnetic order, of which none was calculated, is likely to be lower."]}, "run_times": {"this_property": ["r²SCAN single point (18 atoms, 24 k-points, spin-polarised): 32 s on 8 vCPUs (Intel Xeon).", "NumPy and SciPy, dipolar sum over the spin density: 17 s on 8 vCPUs (Intel Xeon).", "r²SCAN single point with force-theorem magnetic anisotropy, continued from the converged state, 2 runs (18 atoms, 24 k-points, spin-polarised): 2.0 min and 5.1 min (192-point k-mesh for the non-self-consistent bands) on 8 vCPUs (Intel Xeon).", "Together these used 63 vCPU-minutes."]}}